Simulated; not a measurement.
{"formula": "Ti4NbIr", "space_group": "C2/m", "property": "magnetic moments under pressure", "method": {"name": "r²SCAN, from cells of slightly less and more volume with the shape and atoms relaxed, at 0 K", "program": "dft", "known_error": "In our tests of r²SCAN on three strongly magnetic metals, the net moment's fall with pressure was within 12% of the measured one in two of them, but three times too small in YFe₂, and in 29 crystals whose d ln m/d ln V was 1 or more, another meta-GGA found no magnetic order in half, and typically differed by a factor of two in the rest."}, "notes": ["The values leave out spin–orbit coupling."], "caution": "The crystal's structure or ground state is in some doubt; see the notes after the results.", "values": {"log_moment_slope_with_log_volume": 4.82, "hydrostatic_bulk_modulus_GPa": 156}, "structure": {"cell": {"a": 9.652, "b": 4.418, "c": 5.653, "beta": 125.71}, "sites": [["Ti", "4i", 0.3221, 0, 0.6743], ["Ti", "4i", 0.3404, 0, 0.187], ["Nb", "2a", 0, 0, 0], ["Ir", "2c", 0, 0, 0.5]], "relaxed_in": "r²SCAN", "starting_structure": "a calculated one from the Alexandria database"}, "ground_state": {"method": "r²SCAN", "program": "dft", "energy_above_hull_meV_per_atom": 22, "magnetic_order": "antiferromagnetic"}, "notes_on_the_results": {"notes": ["With 2% less and more volume (steps of 0.02 in ln V), and the shape and atoms relaxed, in the same magnetic order, the pressure changes by +3.24 and −2.98 GPa, which is a bulk modulus of 156 GPa. Each 1% of volume changes a by 0.30%, b by 0.31% and c by 0.37%, and the angles too.", "The integral of the spin density's size, which is 0.31 μB per atom, changes by −9.39% when squeezed and by +9.88% when stretched, so d ln m/d ln V is 4.82.", "The remaining notes are on the crystal's structure and ground state.", "Only some starts reach its moments, and DFT often gives such a metal moments that the real one lacks, so this one's may not be real."]}, "run_times": {"this_property": ["r²SCAN relaxation in a fixed cell, 7 runs (12 atoms, 450 k-points, spin-polarised): from 45 s (1 step) to 95 s (4 steps) on 16 vCPUs (AMD EPYC), summing to 8.4 min."]}}